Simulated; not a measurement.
{"title": "Selective deposition: binding and first reactions of butanal on bare W(110)", "notation": "A star marks what is bound to the surface.", "series": [{"series": "Selective deposition: butanal on each surface", "what_changes": "the surface"}, {"series": "Selective deposition: each inhibitor on bare W(110)", "what_changes": "the inhibitor"}], "method": {"slab": "The slab was cut from the bulk crystal, with 4 atomic layers. The lowest 2 are held at the bulk's places. For this record DFT relaxed all but the 32 held atoms of the slab's 64 (W₆₄), in a periodic cell of 10.95 by 10.95 Å at 109° (1.13 nm²) that is 27.5 Å high.", "dft": "Plane-wave PAW DFT, with a cutoff of 540 eV (around which the plane waves fade out), a 3×3 mesh of k-points centred on Γ, Gaussian smearing of 0.2 eV and a dipole correction. Each gas is one molecule in a box, at the same cutoff. Structures were converged on r²SCAN+rVV10's own forces, to 0.03 eV/Å unless a doubt says otherwise, by our optimiser, in which a learned potential only chooses the next point. Each energy is then a single point with a search for lower electronic states, magnetic ones included. The values in optB88-vdW, rev-vdW-DF2 and RPBE are such single points on r²SCAN+rVV10's structures, and not those methods' own minima or saddles. RPBE has no dispersion term, so can put a state that dispersion binds, as it does a large adsorbed molecule, far too high.", "search_for_poses": "Poses of the whole molecule were proposed by the learned potential PET-MAD-S 1.6.0 and another learned potential, from 240 starts and by brief heating. DFT relaxed 6 of the lowest. The bound state is the lowest that stayed whole, of those and of the reactions' own starts, and a lower one may exist.", "search_for_reactions": "The sorts of reaction were chosen by rule, from the molecule's groups and the face's sites. Each was searched with the potential PET-MAD (PET-MAD-S 1.6, learned from r²SCAN without spin), with D3(BJ) added, from many docked starts at a few sites of each kind and from the lowest poses, by climbing from half-made bonds and by driving them. DFT followed the likeliest paths of the likeliest sorts, going by their tops and by how firmly their products are held. A product is its own path's, and a lower one may lie at another site. A saddle has a negative curvature in DFT, and was followed down on both sides. No barrier was searched for between the gas, the bound state and a path's own start. A lower path, or another reaction altogether, may exist.", "warnings": "The optimiser's points go through the program's interface for dynamics, which can warn of a trajectory's energy whenever the search jumps to an unrelated structure. A real change of electronic state at a given structure shows against its single point, and is then listed as a doubt.", "states": "All of these are r²SCAN+rVV10's, unless a key names another method. An atom's number is its place in the cell, and a bonded neighbour is any atom within about 1.3 times the sum of the covalent radii, which at a saddle can be a mere contact. Energies count from the surface before the step, with any arriving gas far away. An imaginary wavenumber is from DFT's curvature along a direction that the optimiser's model gave, so its size is a lower limit. Where a molecule has no bound empty level, its LUMO is a state of its box. A d band's centre is taken from 10 eV below the Fermi level to 5 eV above. The dipole is the whole cell's, and is positive where its positive end is on top. Lists of vibrations hold the other atoms still, and so can give a smaller imaginary one. Positions are those of the molecule and the atoms that hold it, with the vacuum along +z."}, "known_errors": ["This method's transition states missed our check against measurements: r²SCAN+rVV10 put 18 of 19, mostly of small molecules on silicon and metals, lower against the gas than experiments do, and was off by 0.38 eV on average (76% of their mean size, or 3.7 decades in a rate at 250 °C), and rev-vdW-DF2 by 0.30 eV (59%). A second check judged r²SCAN+rVV10's mean errors by pass marks that we fixed beforehand. Its measurements are mostly of small molecules, and its desorptions mostly of weakly bound ones, near 200 K. The 55 free-energy barriers to desorption from metals were 22% off, mostly too high, which passes, but is no better than guessing one value for all (rev-vdW-DF2 was 30% off, mostly too low, and misses). Without Au and Ag r²SCAN+rVV10's error is 32%, which would miss. The 31 on bare oxides and graphite were 18% off, which passes (rev-vdW-DF2 was 29% off, and misses). The 20 prefactors of desorption were 1.5 decades off, mostly too high, which only just passes, but is no better than guessing one value for all. The 16 free-energy barriers to a first reaction on metals were 26% off, mostly too low, which misses (rev-vdW-DF2 was 26% off, mostly too low, and misses). The 14 free-energy barriers to a layer's decomposition on metals were 51% off, mostly too high, which misses, and is no better than guessing one value for all (rev-vdW-DF2 was 50% off, and misses). The worst was four times too high, in a perfect layer that left its fragments no free site, and 3 more layers gave no value. The 10 chances that a precursor reacts at a collision were 4.2 decades off, too high in 8, which misses, and is no better than guessing one value for all (rev-vdW-DF2 was 4.0 decades off, too high in 8, and misses). About half of those references are our estimates from the dose that saturates a face, whereas the calculation is for its best site. The 12 chances that H₂ or CH₄ reacts at a collision with a metal were 1.6 decades off, too high in 12, which passes (rev-vdW-DF2 was 1.0 decades off, too high in 10, and passes). The 43 full layers' densities were 27% off, which misses. On metals the outcome was right for 42 of 43 molecules that react on heating, and 18 of 27 that leave whole, which misses. Another 5 of its slowest cases hadn't ended. No rate was checked for a precursor of Mo, Ru or Hf, on a native oxide, or for any precursor on a layer.", "In r²SCAN+rVV10, 39 bound states moved by 0.02 eV on average (1% of the binding), and by 0.2 eV at most. The tops of 34 fastest reactions moved by 0.11 eV (11% of the barrier): four were lower by 0.1 to 0.5 eV, and three were higher, the worst by 0.8 and 1.2 eV. Once a slower reaction's top fell by 0.5 eV, which made it the fastest. Both searches share their potentials and their rules for sites, so they can miss the same path.", "Outside the rates, energies are electronic ones, extrapolated to no smearing, with no zero-point, thermal or entropy terms and no spin–orbit coupling. They hold for this slab and coverage, and the slab's size wasn't varied for this case.", "The face is one ideal slab, without steps, defects or impurities other than any that its description names, and it carries one such molecule in each cell.", "These are calculated steps on ideal slabs, and no forecast of whether or where a film grows, even where the methods agree. A rule that we built on such steps called 22 of 50 published cases of selective deposition rightly (44%), where always saying “no selectivity” gets 25."], "binding": {"value": {"quantity": "adsorption energy, which is negative where it binds. With its sign turned it's the barrier to desorption, if none lies in the way of adsorption", "eV": {"r²SCAN+rVV10": -2.76, "optB88-vdW": -2.26, "rev-vdW-DF2": -2.35, "RPBE": -1.06}, "agreement": "The slab's 3 methods with dispersion agree on the sign, and span 0.50 eV, or 18% of r²SCAN+rVV10's value. RPBE, without dispersion, has the same sign as r²SCAN+rVV10."}, "relaxed_poses_above_the_lowest_in_r²SCAN+rVV10_eV": "0.00, 0.09, 0.09, 0.12, 0.25, 0.40. These are the relaxations' own energies, before any search for a lower magnetic state.", "held_by": "2 bonds between its O and the face's W and 4 bonds between its C and the face's W", "shortest_distances_Å": {"its O to the face's W": 2.07, "its C to the face's W": 2.24}, "its_most_stretched_bond": "C–O, by 20%", "states": {"the surface alone": {"bonded_neighbours_Å": {"W49": "10 W at 2.68 to 3.16", "W54": "10 W at 2.68 to 3.16"}, "bader_charges_e": {"W49": -0.06, "W54": -0.06}, "work_function_eV": 4.99, "d_band_centres_from_the_fermi_level_eV": {"W49": -0.2, "W54": -0.2}, "dipole_e_Å": 0.06}, "the free molecule": {"bonded_neighbours_Å": {"C68": "H77 1.11, O69 1.20, C67 1.50", "O69": "C68 1.20"}, "bader_charges_e": {"C68": 1.07, "O69": -1.17}, "homo_lumo_gap_eV": {"r²SCAN+rVV10": 4.53}}, "the bound molecule": {"bonded_neighbours_Å": {"W49": "O69 2.07, C68 2.64, 10 W at 2.69 to 3.37", "W54": "H77 2.08, C68 2.24, 10 W at 2.63 to 3.37", "C68": "H77 1.15, O69 1.44, C67 1.51, W54 2.24, W53 2.36, W49 2.64", "O69": "C68 1.44, W49 2.07, W50 2.26"}, "bader_charges_e": {"W49": 0.3, "W54": 0.14, "C68": 0.01, "O69": -1.12, "sum over the atoms from the gas": -1.05}, "work_function_eV": 4.25, "dipole_e_Å": 0.52}}, "vibrations": {"method": "r²SCAN+rVV10, harmonic, with imaginary wavenumbers written as negative", "moving_atoms": "C4H8O", "zero_point_energy_less_the_reactants_eV": -0.03, "wavenumbers_per_cm": [3106, 3078, 3047, 3033, 3008, 2986, 2461, 2285, 1559, 1491, 1489, 1462, 1403, 1352, 1304, 1270, 1238, 1204, 1173, 1121, 1087, 1061, 1037, 898, 880, 801, 710, 523, 473, 450, 370, 299, 270, 229, 196, 162, 114, 51, 40]}, "positions_Å": "W49 3.59 5.09 12.67; W50 2.73 7.71 12.73; W53 6.35 5.20 12.75; W54 5.55 7.82 12.61; C65 7.75 5.22 16.91; C66 6.82 6.21 16.23; C67 5.85 5.52 15.28; C68 5.13 6.46 14.33; O69 3.69 6.38 14.29; H70 8.42 5.73 17.60; H71 8.37 4.71 16.17; H72 7.19 4.47 17.47; H73 6.23 6.77 16.97; H74 7.40 6.94 15.66; H75 5.11 4.90 15.79; H76 6.47 4.71 14.74; H77 5.36 7.53 14.66"}, "reactions": [{"sort": "scission of one of its C–H bonds", "equation": "butanal → C₄H₇O* + H*, by C–H scission", "reacting_bonds": {"where_the_path's_search_began": "at a C bonded to two C and two H, over one W atom", "bonds_to_break": ["C67–H76"], "pairs_that_the_search_drew_together": ["H76–W54", "C67–W54"]}, "outcome": "One saddle was found on the path. The product has a lower form, which a learned potential found and DFT relaxed, and the way to it wasn't calculated. The reaction energy is that form's.", "values": [{"quantity": "barrier, from the bound molecule to the highest saddle", "eV": {"r²SCAN+rVV10": 0.34, "optB88-vdW": 0.36, "rev-vdW-DF2": 0.33, "RPBE": 0.49}, "agreement": "The slab's 3 methods with dispersion span 0.03 eV, or 9% of r²SCAN+rVV10's value."}, {"quantity": "energy of the highest saddle, from the reactants apart", "eV": {"r²SCAN+rVV10": -2.42, "optB88-vdW": -1.9, "rev-vdW-DF2": -2.02, "RPBE": -0.57}, "agreement": "The slab's 3 methods with dispersion agree on the sign, and span 0.52 eV, or 21% of r²SCAN+rVV10's value. RPBE, without dispersion, has the same sign as r²SCAN+rVV10."}, {"quantity": "reaction energy with all the products on the surface, from the reactants apart", "eV": {"r²SCAN+rVV10": -3.08, "optB88-vdW": -2.55, "rev-vdW-DF2": -2.65, "RPBE": -1.25}, "agreement": "The slab's 3 methods with dispersion agree on the sign, and span 0.53 eV, or 17% of r²SCAN+rVV10's value. RPBE, without dispersion, has the same sign as r²SCAN+rVV10."}], "states": [{"state": "the path's start", "is": "a minimum", "energy_eV": -2.66, "lengths_Å": {"C67–H76": 1.16, "H76–W54": 2.04, "C67–W54": 2.52}, "bonded_neighbours_Å": {"W54": "H76 2.04, C68 2.23, C67 2.52, 10 W at 2.68 to 3.40", "C67": "H75 1.10, H76 1.16, C68 1.51, C66 1.52, W54 2.52", "H76": "C67 1.16, W54 2.04"}, "bader_charges_e": {"W54": 0.23, "C67": -0.04, "H76": -0.06, "sum over the atoms from the gas": -1.06}, "work_function_eV": 4.23, "dipole_e_Å": 0.53, "other_bonds_since_the_reactants": "W49–O69, W50–C68, W53–O69 and W54–C68 formed"}, {"state": "the saddle", "is": "a saddle", "energy_eV": -2.42, "lengths_Å": {"C67–H76": 1.56, "H76–W54": 1.82, "C67–W54": 2.36}, "imaginary_wavenumber_per_cm": 949, "bonded_neighbours_Å": {"W54": "H76 1.82, C68 2.23, C67 2.36, 10 W at 2.67 to 3.39", "C67": "H75 1.09, C68 1.46, C66 1.51, W54 2.36", "H76": "W54 1.82"}, "bader_charges_e": {"W54": 0.34, "C67": -0.14, "H76": -0.21, "sum over the atoms from the gas": -1.21}, "work_function_eV": 4.2, "dipole_e_Å": 0.55, "other_bonds_since_the_reactants": "W49–O69, W50–C68, W53–O69 and W54–C68 formed"}, {"state": "the path's end", "is": "a minimum", "energy_eV": -2.86, "lengths_Å": {"C67–H76": 2.35, "H76–W54": 1.98, "C67–W54": 2.23}, "bonded_neighbours_Å": {"W54": "H76 1.98, C67 2.23, C68 2.26, 10 W at 2.68 to 3.36", "C67": "H75 1.09, C68 1.45, C66 1.51, W54 2.23", "H76": "W58 1.89, W59 1.96, W54 1.98"}, "bader_charges_e": {"W54": 0.47, "C67": -0.21, "H76": -0.46, "sum over the atoms from the gas": -1.62}, "work_function_eV": 4.42, "dipole_e_Å": 0.41, "other_bonds_since_the_reactants": "W49–C68, W49–O69, W50–C68, W53–O69, W54–C68, W58–H76 and W59–H76 formed"}, {"state": "the settled product", "bonded_neighbours_Å": {"W54": "C68 2.20, C67 2.29, 10 W at 2.65 to 3.28", "C67": "H75 1.11, C68 1.47, C66 1.53, W54 2.29, W58 2.58", "H76": "W63 1.92, W59 2.02, W64 2.03"}, "bader_charges_e": {"W54": 0.29, "C67": -0.35, "H76": -0.5}, "work_function_eV": 4.35, "dipole_e_Å": 0.45}], "vibrations_at_its_top": {"method": "r²SCAN+rVV10, harmonic, with imaginary wavenumbers written as negative", "moving_atoms": "C4H8O", "zero_point_energy_less_the_reactants_eV": -0.17, "wavenumbers_per_cm": [3106, 3067, 3058, 3002, 2964, 2942, 2833, 1726, 1478, 1464, 1447, 1390, 1361, 1300, 1261, 1202, 1138, 1123, 1100, 1051, 1032, 981, 909, 830, 769, 638, 561, 503, 438, 400, 324, 293, 244, 180, 162, 106, 82, 64, -955]}, "positions_Å": {"the saddle": "W49 3.60 5.09 12.65; W50 2.76 7.76 12.71; W53 6.37 5.13 12.70; W54 5.52 7.88 12.73; C65 6.49 9.77 16.24; C66 5.26 8.93 15.92; C67 5.56 7.71 15.08; C68 4.46 6.97 14.46; O69 4.80 5.59 14.26; H70 6.24 10.57 16.93; H71 6.88 10.24 15.33; H72 7.29 9.16 16.67; H73 4.81 8.57 16.86; H74 4.49 9.54 15.43; H75 6.29 7.03 15.53; H76 6.67 8.19 14.10; H77 3.47 7.09 14.95", "the settled product": "W49 3.63 5.16 12.70; W53 6.40 5.06 12.65; W54 5.47 7.87 12.68; W58 8.17 7.70 12.71; W59 7.29 10.37 12.62; W63 10.05 10.30 12.65; W64 9.13 12.93 12.67; C65 6.93 8.28 17.09; C66 6.60 8.76 15.68; C67 6.53 7.59 14.70; C68 5.22 6.94 14.66; O69 5.17 5.59 14.24; H70 6.96 9.12 17.79; H71 7.90 7.79 17.12; H72 6.18 7.57 17.45; H73 5.65 9.30 15.66; H74 7.37 9.48 15.35; H75 7.37 6.87 14.83; H76 8.75 11.24 13.72; H77 4.49 7.17 15.44"}}], "rates": {"about": "Rates are by transition-state theory, from each named method's energies on r²SCAN+rVV10's structures, with a value for each temperature. The spread is the range of the methods' logarithms. rev-vdW-DF2 and optB88-vdW are close kin, so their agreement shows little. Gases are ideal, with their translation, rigid rotation, symmetry number and spin. Calculated vibrations are r²SCAN+rVV10's harmonic ones, of the whole molecule and of the surface's light atoms that it engages. A small imaginary one counts as real, and any under 50 cm⁻¹ is raised to that. Every site is taken to cover 0.2 nm², to match the calculated one, to ignore its neighbours and to trap each molecule that strikes it while it's empty. Desorption follows from that by detailed balance. “At once” marks a constant over kT/h, about 10¹³ s⁻¹, where this theory fails and no spread is given. A reaction's rate is how fast an unreacted site is converted for good, if that were its only reaction. A product can fall back until its by-product leaves, or until a further step uses it up, which is assumed to take a second. Only the time that a site spends unreacted is counted, so a rate can exceed that step's. An H atom that splits off an arriving molecule on a metal is assumed not to return. The rate includes the wait for a molecule, so it can't exceed the collisions, and methods that all reach that limit may still differ on the barrier. Tunnelling, other conformers and a weakly bound molecule's free gliding are left out, so the spread isn't the whole error. These are single steps on an ideal face, and not rates of growth.", "celsius": [150, 250, 350, 450], "gas_pressure_Pa": 10, "log10_collisions_with_a_site_per_second": [4.5, 4.4, 4.4, 4.4], "the_whole_molecule": {"vibrations": "calculated", "entropy_of_adsorption_J_per_mol_K_at_250_C_and_1_bar": -202, "desorption": {"log10_prefactor_per_second_at_250_C": 18.8, "arrhenius_activation_energy_eV_at_250_C": {"r²SCAN+rVV10": 2.74, "rev-vdW-DF2": 2.34, "optB88-vdW": 2.25}, "log10_rate_constant_per_second": {"r²SCAN+rVV10": [-13.9, -7.7, -3.4, -0.4], "rev-vdW-DF2": [-9.1, -3.8, -0.2, 2.4], "optB88-vdW": [-8.0, -2.9, 0.6, 3.1], "spread": [5.9, 4.8, 4.0, 3.5]}}, "log10_share_of_sites_taken_if_it_did_not_react": {"r²SCAN+rVV10": [0.0, 0.0, 0.0, 0.0], "rev-vdW-DF2": [0.0, 0.0, 0.0, 0.0], "optB88-vdW": [0.0, 0.0, 0.0, 0.0], "spread": [0.0, 0.0, 0.0, 0.0]}}, "reactions": [{"equation": "butanal → C₄H₇O* + H*, by C–H scission", "note": "By r²SCAN+rVV10 at 350 °C its H could return within a second, so its rate holds only if that H is carried off.", "vibrations": "calculated", "over_its_transition_state_from_the_bound_molecule": {"log10_prefactor_per_second_at_250_C": 13.2, "arrhenius_activation_energy_eV_at_250_C": {"r²SCAN+rVV10": 0.25, "rev-vdW-DF2": 0.24, "optB88-vdW": 0.27}, "log10_rate_constant_per_second": {"r²SCAN+rVV10": [10.2, 10.8, 11.2, 11.5], "rev-vdW-DF2": [10.3, 10.9, 11.2, 11.5], "optB88-vdW": [10.0, 10.6, 11.0, 11.3], "spread": [0.3, 0.3, 0.2, 0.2]}}, "log10_reverse_rate_constant_per_second": {"r²SCAN+rVV10": [5.1, 6.6, 7.6, 8.4], "rev-vdW-DF2": [5.5, 6.9, 7.9, 8.6], "optB88-vdW": [5.2, 6.7, 7.7, 8.4], "spread": [0.4, 0.3, 0.3, 0.2]}, "log10_chance_that_a_colliding_molecule_reacts_before_it_leaves": {"r²SCAN+rVV10": [0.0, 0.0, 0.0, 0.0], "rev-vdW-DF2": [0.0, 0.0, 0.0, 0.0], "optB88-vdW": [0.0, 0.0, 0.0, 0.0], "spread": [0.0, 0.0, 0.0, 0.0]}, "log10_rate_per_site_per_second": {"r²SCAN+rVV10": [4.5, 4.4, 4.4, 4.4], "rev-vdW-DF2": [4.5, 4.4, 4.4, 4.4], "optB88-vdW": [4.5, 4.4, 4.4, 4.4], "spread": [0.0, 0.0, 0.0, 0.0]}}]}, "run_times": ["placing of the adsorbate's starts, by geometry alone: 3 s on 4 vCPUs (AMD EPYC).", "relaxations with a learned potential, and not DFT, 2 runs (77 atoms): 1 to 28 s each on one shared H100.", "anneals by molecular dynamics, and relaxations with a learned potential, and not DFT, 2 runs (77 atoms): 34 to 45 s each on one shared H100.", "search for poses with the learned potential PET-MAD-S 1.6.0 and D3 (77 atoms): 940 s on 16 vCPUs (AMD EPYC).", "r²SCAN+rVV10 relaxation, with the learned potential PET-MAD choosing the steps, 8 runs (64 to 77 atoms): 108 to 232 s each on 16 vCPUs (AMD EPYC).", "r²SCAN+rVV10 single point, with a search for lower electronic states, 6 runs (64 to 77 atoms): 536 to 754 s each on 16 vCPUs (AMD EPYC).", "r²SCAN+rVV10 relaxation of a molecule in the DFT code, with the learned potential PET-MAD choosing the steps (13 atoms): 31 s on 8 vCPUs (AMD EPYC).", "r²SCAN+rVV10 single point of a molecule in the DFT code, with a search for lower electronic states (13 atoms): 35 s on 8 vCPUs (AMD EPYC).", "search for the step's paths with the learned potential PET-MAD and D3(BJ) (77 atoms): 1,963 s on 16 vCPUs (AMD EPYC).", "r²SCAN+rVV10 search for saddles and their ends in the DFT code, with the learned potential PET-MAD choosing the steps (77 atoms): 2,640 s on 16 vCPUs (AMD EPYC).", "rev-vdW-DF2 single point, with a search for lower electronic states, 3 runs (64 to 77 atoms): 257 to 381 s each on 16 vCPUs (AMD EPYC).", "optB88-vdW single point, with a search for lower electronic states, 3 runs (64 to 77 atoms): 323 to 913 s each on 16 vCPUs (AMD EPYC, Intel Xeon).", "RPBE single point, with a search for lower electronic states, 3 runs (64 to 77 atoms): 257 to 430 s each on 16 vCPUs (AMD EPYC).", "rev-vdW-DF2 single point of a molecule in the DFT code, with a search for lower electronic states (13 atoms): 27 s on 8 vCPUs (AMD EPYC).", "optB88-vdW single point of a molecule in the DFT code, with a search for lower electronic states (13 atoms): 20 s on 8 vCPUs (AMD EPYC).", "RPBE single point of a molecule in the DFT code, with a search for lower electronic states (13 atoms): 12 s on 8 vCPUs (AMD EPYC).", "rev-vdW-DF2 single points on 3 structures in the DFT code, with a search for lower electronic states (77 atoms): 927 s on 16 vCPUs (AMD EPYC).", "optB88-vdW single points on 3 structures in the DFT code, with a search for lower electronic states (77 atoms): 947 s on 16 vCPUs (AMD EPYC).", "RPBE single points on 3 structures in the DFT code, with a search for lower electronic states (77 atoms): 1,195 s on 16 vCPUs (AMD EPYC).", "r²SCAN+rVV10 force constants by finite differences in the DFT code, 3 runs (77 atoms): 3,246 to 5,831 s each on 16 vCPUs (AMD EPYC, Intel Xeon).", "r²SCAN+rVV10 force constants by finite differences in the DFT code (13 atoms): 413 s on 8 vCPUs (AMD EPYC)."]}